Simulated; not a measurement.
{"formula": "CaP2S6", "space_group": "C2/c", "property": "Bader charges", "method": {"name": "r²SCAN, with Bader's analysis of the density", "program": "our DFT code", "known_error": "In our tests on over 100 crystals, our DFT code's and VASP's mean charges of an element differed by 0.01 e in the median, and by about 0.3 e at most, in perchlorates, where our DFT code's match a calculation with all the electrons."}, "notes": ["Sites are numbered by element in the order of the structure's list, and are given only where an element's atoms differ by 0.05 e or more.", "A Bader charge is not an oxidation state: in a salt it's usually smaller, and in an alloy it also counts how the atoms share the space.", "Our own script averages the atoms' charges, and gives any maximum of the density on a bond between two like atoms of a non-metal or metalloid to those atoms.", "The remaining notes are on the crystal's structure and ground state.", "The gap in r²SCAN is typically 20 to 30% too narrow, by our tests."], "structure": {"cell": {"a": 12.207, "b": 12.173, "c": 5.93, "beta": 103.18}, "sites": [["Ca", "4e", 0, 0.1313, 0.25], ["P", "8f", 0.21, 0.4216, 0.2524], ["S", "8f", 0.1209, 0.0803, 0.6998], ["S", "8f", 0.134, 0.2908, 0.0971], ["S", "8f", 0.1469, 0.434, 0.5568]], "relaxed_in": "r²SCAN", "starting_structure": "a calculated one from the Alexandria database"}, "values": {"mean_charges_e": {"Ca": 1.57, "P": 1.65, "S": -0.81}, "charges_of_unlike_sites_e": {"S1": -0.96, "S2": -0.97, "S3": -0.51}, "mean_basin_volumes_Å3": {"Ca": 14.4, "P": 10.5, "S": 29.9}}, "ground_state": {"method": "r²SCAN", "program": "our DFT code", "energy_above_hull_meV_per_atom": 90, "magnetic_order": "none"}, "run_times": {"this_property": ["Our DFT code, r²SCAN single point with Bader charges (18 atoms, 90 k-points): 11 s on 16 vCPUs (AMD EPYC)."]}}